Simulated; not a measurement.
{"formula": "C9H10ClNO", "space_group": "P-1", "property": "refractive index and optical absorption", "method": {"name": "r²SCAN+rVV10 by independent particles, moved to HSE06's gap, without excitons, local fields, phonons or spin–orbit coupling", "program": "dft", "known_error": "In our tests on three crystals of molecules or rare-gas atoms the refractive index was 6 to 9% too high, partly because their relaxed cells are denser than the measured ones."}, "notes": ["Local fields, which are strong in a molecule or a molecular ion, would lower the index most along its bonds, and can halve the birefringence, though they hardly changed a carbonate's.", "The onsets rest on HSE06's gap, which is too narrow in such crystals, and leave out excitons, which lower a real edge and so take back much of that error, or reverse it. In our two tests, that gap lay 0.3 and 0.4 eV above the measured edge of absorption.", "Coordinates of k are in the reciprocal axes of the conventional cell.", "The remaining notes are on the crystal's structure and ground state.", "In a crystal of molecules, the gap in r²SCAN+rVV10 was typically 35 to 45% narrower than by G₀W₀ in our tests."], "values": {"refractive_index_at_long_wavelengths": 1.84, "electronic_permittivity": 3.38, "refractive_index_at_589_nm": 1.94, "refractive_index_at_589_nm_by_polarisation": {"at 12° from b": 1.55, "nearly perpendicular to the bc plane": 2.01, "along c": 2.21}, "birefringence_at_long_wavelengths": 0.529, "birefringence_at_589_nm": 0.662, "abbe_number": 6.8, "onset_of_direct_absorption_at_1_per_μm_eV": 2.85, "onset_above_band_gap_eV": 0.06, "onset_of_direct_absorption_at_10_per_μm_eV": 2.92, "direct_absorption_at_589_nm_per_μm": 0, "efficiency_of_an_ideal_solar_cell_0.5_μm_thick_by_direct_absorption_percent": 6.1}, "structure": {"cell": {"a": 6.218, "b": 6.887, "c": 10.181, "alpha": 98.28, "beta": 95.95, "gamma": 104.86}, "sites": [["C", "2i", 0.0303, 0.2663, 0.1219], ["C", "2i", 0.0326, 0.758, 0.0206], ["C", "2i", 0.0808, 0.7767, 0.6611], ["C", "2i", 0.0927, 0.2823, 0.7609], ["C", "2i", 0.1426, 0.3095, 0.4011], ["C", "2i", 0.1369, 0.796, 0.7972], ["C", "2i", 0.2636, 0.3521, 0.1829], ["C", "2i", 0.2715, 0.8466, 0.0839], ["C", "2i", 0.3083, 0.3729, 0.3253], ["H", "2i", 0.009, 0.1256, 0.7121], ["H", "2i", -0.0063, 0.3815, 0.7288], ["H", "2i", 0.1825, 0.3228, 0.5087], ["H", "2i", 0.2594, 0.3301, 0.7325], ["H", "2i", 0.2848, 0.3634, 0.9611], ["H", "2i", 0.2934, 0.8505, 0.1916], ["H", "2i", 0.3111, 0.8588, 0.8419], ["H", "2i", 0.3314, 1.0026, 0.0653], ["H", "2i", 0.3757, 0.7573, 0.0385], ["H", "2i", 0.4817, 0.436, 0.3724], ["O", "2i", 0.4232, 0.4054, 0.1145], ["N", "2i", 0.1246, 0.2998, 0.9056], ["Cl", "2i", 0.2849, 0.8693, 0.5632]], "relaxed_in": "r²SCAN+rVV10", "starting_structure": "a measured one from the Crystallography Open Database"}, "ground_state": {"method": "r²SCAN+rVV10", "program": "dft", "energy_above_hull_meV_per_atom": 232, "magnetic_order": "none"}, "notes_on_the_results": {"notes": ["Every transition is moved up by 0.70 eV, which makes the least direct gap 2.85 eV, as in HSE06. The band gap in HSE06 is 2.79 eV, and without phonons nothing is absorbed between the two.", "The transition across r²SCAN+rVV10's least direct gap, at the zone-boundary point k = (0, 0.5, −0.5), is weak: its Kane energy 2|p|²/m is 0.48 eV, as a mean over polarisations. The first transition at that point whose mean Kane energy is 1 eV or more lies 1.82 eV higher. But absorption is strong just above that gap, so the transition across the least direct gap doesn't describe the edge.", "Some polarisation reaches 1 per μm at 2.85 eV, and at 2.97 eV all of them do, a spread of 0.13 eV. The first polarisation lies at 38° from c and the last at 8° from b, 85° apart.", "Up to 10 eV, the mean ε₂, smoothed by 0.1 eV, has 6 peaks, of which the lowest in energy and the most prominent are 2.4 at 3.0 eV, 4.5 at 4.8 eV, 3.1 at 5.6 eV and 1.5 at 6.7 eV.", "Sunlight (AM1.5G) offers 3.2 mA/cm² above the band gap of 2.79 eV, of which a film 500 nm thick on a mirror, with no reflection at its front, absorbs 2.7 by direct transitions. With only the radiative loss of a perfect absorber with that gap, a film's efficiency would be 6.1%.", "The remaining notes are on the crystal's structure and ground state.", "Its volume ends 8% smaller than in the measured structure from which it began. The calculation leaves out thermal and zero-point expansion."]}, "run_times": {"this_property": ["HSE06 single point with band energies (44 atoms, 24 k-points, bands at 5 k-points): 36 s on 16 vCPUs (Intel Xeon).", "r²SCAN+rVV10 single point with independent-particle optics (44 atoms, 48 k-points, 167 bands, k·p interpolation between the k-points): 66 s on 16 vCPUs (Intel Xeon).", "r²SCAN+rVV10 single point with independent-particle optics (44 atoms, 48 k-points, 1 k-point for the optics, 57 empty bands): 32 s on 16 vCPUs (Intel Xeon).", "Together these used 36 vCPU-minutes."]}}